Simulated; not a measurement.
{"formula": "Mg2Si", "space_group": "Fm-3m", "property": "sound speeds, the Debye temperature, and rough estimates of the thermal conductivity", "method": {"name": "Christoffel's equation for sound, starting from the crystal as relaxed in revTPSS", "program": "VASP 6.6.1", "run_in": "revTPSS", "by_quantity": ["Debye temperature, longitudinal speed of sound, transverse speed of sound: revTPSS, from the elastic constants"], "in_general": "The elastic constants, from strained cells in the ground state's own method, give the speeds and the Debye temperature. Cahill's model gives the conductivity of a glass, and Slack's formula a rough one for the crystal, with no scattering calculated and the anharmonicity guessed from Poisson's ratio. In our test on 51 measured crystals, with r²SCAN's elastic constants, Slack's was typically off by a factor of 2.6, either way. The ground state's own program gives the stresses. Our own scripts fit the elastic constants to them, and apply the published formulas."}, "structure": {"cell": {"a": 6.339}, "sites": [["Mg", "8c", 0.25, 0.25, 0.25], ["Si", "4a", 0, 0, 0]], "relaxed_in": "revTPSS", "starting_structure": "a measured one from the Crystallography Open Database"}, "values": {"longitudinal_sound_speed_of_a_polycrystal_in_km/s": 7.7, "shear_sound_speed_of_a_polycrystal_in_km/s": 4.83, "Debye_mean_of_the_sound_speeds_in_km/s": 5.32, "highest_sound_speed_in_any_direction_in_km/s": 7.72, "lowest_sound_speed_in_any_direction_in_km/s": 4.82, "acoustic_impedance_of_a_polycrystal_in_MRayl": 15.4, "Debye_temperature_from_the_elastic_constants_in_K": 572, "least_lattice_thermal_conductivity_at_300_K_by_Cahill's_model_in_W/(m_K)": 1.04, "lattice_thermal_conductivity_at_300_K_by_Slack's_formula_in_W/(m_K)": 49.5}, "notes_on_the_results": {"notes": ["Sound, from the elastic constants by VASP's revTPSS: in a polycrystal 7.70 km/s lengthwise and 4.83 in shear, from a bulk modulus of 56.4 GPa, a shear modulus of 46.7 GPa and a density of 2.00 g/cm³. Its acoustic impedance is 15.4 MRayl.", "The three waves' speeds in km/s are 7.72, 4.82 and 4.82 along a. Over all directions they range from 4.82 to 7.72.", "Debye temperature: 572 K, from a mean speed of 5.32 km/s, which is over the single crystal's directions and weights the slowest waves most.", "Cahill's model gives 1.04 W/(m K) at 300 K for the conductivity that its lattice would have as a glass, which is roughly the least that it could have.", "Slack's formula gives 49 W/(m K) at 300 K, for 3 atoms in the primitive cell and a Grüneisen parameter of 1.20, which is only guessed from Poisson's ratio, 0.18. No scattering of phonons was calculated."]}, "run_times": {"this_calculation": ["The learned potential PET-OMat, finite-difference Hessian to precondition DFT's relaxation, 2 runs (3 atoms): 10 s each on 4 vCPUs (AMD EPYC).", "VASP, revTPSS relaxation in a fixed cell for the elastic constants, 2 runs (3 atoms, 17×17×17 k-mesh, 2 steps): 1.7 to 1.9 min each on 16 vCPUs (AMD EPYC).", "Together these used 60 vCPU-minutes."]}}